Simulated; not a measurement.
{"formula": "CaAtCl", "space_group": "C2/m", "property": "effective masses", "method": {"name": "r²SCAN+rVV10 without spin–orbit coupling or phonons, as the bare bands' conductivity masses, averaged over each edge's carriers at 300 K", "program": "The DFT code and BoltzTraP2 26.3.1", "known_error": "Without spin–orbit coupling, masses in compounds of Tl, Pb, Bi, Po or At can be far off, and in our tests on two lead chalcogenides were about four times the measured ones or more."}, "notes": ["The layers lie in the bc plane.", "A carrier's mass is the harmonic mean over directions.", "The distance to the next band is the least at one k-point, among the states within 0.1 eV of the edge.", "Spin–orbit coupling on its heavy atoms can change the masses markedly.", "Coordinates of k are in the reciprocal axes of the conventional cell.", "The remaining notes are on the crystal's structure and ground state.", "Nearly all the compounds of At from which the hull is built are copies of like elements' compounds, so a missing competing phase is likelier than usual.", "Spin–orbit coupling, left out unless a result names it, is strong in At. In our r²SCAN tests it raised four astatides' formation energies by 0.2 eV per At atom, lowered KAtF₄'s by as much, and narrowed the astatides' gaps by up to 0.9 eV.", "The gap in r²SCAN+rVV10 is typically 20 to 30% too narrow, by our tests.", "With spin–orbit coupling a gap in r²SCAN+rVV10 is usually too narrow, so it needn't be nearer the real one than the gap without."], "caution": "Some of these results are doubtful; see the notes after them.", "structure": {"cell": {"a": 14.161, "b": 4.359, "c": 7.372, "beta": 110.53}, "sites": [["Ca", "4i", 0.2473, 0, 0.2622], ["At", "4i", 0.1026, 0, 0.8156], ["Cl", "4i", 0.348, 0, 0.6538]], "relaxed_in": "r²SCAN+rVV10", "starting_structure": "a guess, made by putting other elements into another crystal's structure, with its cell estimated from like compounds, by learned potentials and a fit to DFT's volumes"}, "values": {"electron_mass_mₑ": 1.3, "electron_masses_by_direction_mₑ": {"at 3° from c": 0.77, "along b": 1.2, "at 3° from the normal to the bc plane": 5.4}, "electron_mass_within_layers_mₑ": 0.95, "electron_density_of_states_mass_mₑ": 2.7, "effective_density_of_conduction_states_at_300_K_per_cm3": 1.1e+20, "conduction_bottom_at": "near k = (0.99, 0.45, −0.5)", "distance_to_the_next_conduction_band_eV": 0.01, "hole_mass_mₑ": 1.0, "hole_masses_by_direction_mₑ": {"along b": 0.37, "at 7° from the normal to the ab plane": 7.2, "at 7° from a": 32}, "hole_mass_within_layers_mₑ": 0.7, "hole_density_of_states_mass_mₑ": 3.1, "effective_density_of_valence_states_at_300_K_per_cm3": 1.4e+20, "valence_top_at": "zone-boundary point k = (1, 0, 0)", "distance_to_the_next_valence_band_eV": 0.17}, "ground_state": {"method": "r²SCAN+rVV10", "program": "dft", "energy_above_hull_meV_per_atom": 24, "magnetic_order": "none"}, "notes_on_the_results": {"notes": ["HSE06 puts the conduction bottom at Γ, so the electrons' masses may differ from these.", "With spin–orbit coupling the valence top is at Γ, so the holes' masses may differ from these.", "The remaining notes are on the crystal's structure and ground state.", "The crystal's relaxation began in space group P-1 with 6 atoms in the primitive cell, and ended within 0.03 Å of the higher symmetry of space group C2/m."]}, "run_times": {"this_property": ["r²SCAN+rVV10 single point with band energies, 5 runs (6 atoms, 48 k-points): from 8 s (bands at 261 k-points) to 19 s (bands at 300 k-points) on 16 vCPUs, summing to 77 s.", "r²SCAN+rVV10 single point with band energies (6 atoms, 48 k-points, bands at 1 k-point): 19 s on 4 vCPUs (Intel Xeon).", "BoltzTraP2, band interpolation and Boltzmann transport (6 atoms, 5 bands, 650 irreducible k-points): 10 s on 4 vCPUs (Intel Xeon).", "Together these used 22 vCPU-minutes."]}}